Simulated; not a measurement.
{"series": "added F (3/2 for each (1×1) cell), on bare close-packed faces of the class: metal", "what_changes": "the material, and with it the slab's cell and thickness", "about": "These values are gathered from the members' own records, and the series may have further members that aren't given here. A pair of members is compared in the methods that have both. The methods disagree on it if two put it in opposite orders, each by more than any stated margin, and it's otherwise too close to tell if one is within that margin. Signs are counted likewise. A percentage is null where the mean size is within the margin. Agreement between methods doesn't show that they're right.", "quantities": [{"quantity": "the mean energy of 1/2 F₂(g) → F(surface), in eV", "methods_and_checks": [{"for": ["bare Ag(111), at 20.8 per nm²", "bare Al(111), at 21.8 per nm²", "bare Au(111), at 20.6 per nm²", "bare Cu(111), at 27.3 per nm²", "bare Ir(111), at 23.6 per nm²", "bare Pd(111), at 22.9 per nm²", "bare Rh(111), at 24.1 per nm²", "bare Ru(0001), at 23.8 per nm²"], "about": "r²SCAN+rVV10, on the lowest structures that a search on learned potentials and DFT's relaxations found. A mean or a change counts from the starting surface. RPBE and rev-vdW-DF2 are single points on the r²SCAN+rVV10 structures and lattice, and of those only rev-vdW-DF2 has dispersion. The cell keeps the untreated lattice, so a modified layer can be strained. Energies have no zero-point, thermal or spin–orbit terms, and none is a barrier. Against measurements, r²SCAN+rVV10 overbound atoms on metals by a mean 12% of their bonds (28% for halogens), where RPBE erred by 5%, and its shifts of levels were off by 38%. Both missed our marks."}, {"for": ["bare Co(0001), at 28.5 per nm²"], "about": "r²SCAN+rVV10, on the lowest structures that a search on learned potentials and DFT's relaxations found. A mean or a change counts from the starting surface. The cell keeps the untreated lattice, so a modified layer can be strained. Energies have no zero-point, thermal or spin–orbit terms, and none is a barrier. Against measurements, r²SCAN+rVV10 overbound atoms on metals by a mean 12% of their bonds (28% for halogens), where RPBE erred by 5%, and its shifts of levels were off by 38%. Both missed our marks."}], "members": [{"member": "bare Ag(111), at 20.8 per nm²", "note": "Back bonds broken in the cell: 72. Added atoms that lie beneath a neighbour: 12. Atoms other than H, N, O, S and halogens that lie over 1.2 Å from the starting places that they best match: 24 Ag (up to 2.1 Å). With so many moved, another matching of the atoms could give far fewer broken and new bonds. New bonds among the surface's own atoms: 36 Ag–Ag. The added atoms have parted a group of 24 of its own atoms from the rest, so which atom came from where is unsure.", "r²SCAN+rVV10": -2.61, "RPBE": -1.89, "rev-vdW-DF2": -2.23}, {"member": "bare Al(111), at 21.8 per nm²", "note": "Back bonds broken in the cell: 40. Added atoms that lie beneath a neighbour: 7. Atoms other than H, N, O, S and halogens that lie over 1.2 Å from the starting places that they best match: 8 Al (up to 2.8 Å; 8 lifted by over 1.5 Å, and at most 2.3). With so many moved, another matching of the atoms could give far fewer broken and new bonds. New bonds among the surface's own atoms: 4 Al–Al.", "r²SCAN+rVV10": -4.82, "RPBE": -4.18, "rev-vdW-DF2": -4.57}, {"member": "bare Au(111), at 20.6 per nm²", "note": "Back bonds broken in the cell: 32. Added atoms that lie beneath a neighbour: 8. Atoms other than H, N, O, S and halogens that lie over 1.2 Å from the starting places that they best match: 5 Au (up to 4.5 Å; 4 lifted by over 1.5 Å, and at most 3.3).", "r²SCAN+rVV10": -1.71, "RPBE": -1.32, "rev-vdW-DF2": -1.53}, {"member": "bare Co(0001), at 28.5 per nm²", "note": "Back bonds broken in the cell: 49. Added atoms that lie beneath a neighbour: 11. Atoms other than H, N, O, S and halogens that lie over 1.2 Å from the starting places that they best match: 8 Co (up to 5.0 Å; 6 lifted by over 1.5 Å, and at most 4.9). With so many moved, another matching of the atoms could give far fewer broken and new bonds. New bonds among the surface's own atoms: 3 Co–Co. Its own record lists a doubt.", "r²SCAN+rVV10": -3.41, "RPBE": -2.53, "rev-vdW-DF2": -2.68}, {"member": "bare Cu(111), at 27.3 per nm²", "note": "Back bonds broken in the cell: 53. Added atoms that lie beneath a neighbour: 8. Atoms other than H, N, O, S and halogens that lie over 1.2 Å from the starting places that they best match: 9 Cu (up to 3.9 Å; 7 lifted by over 1.5 Å, and at most 3.6). With so many moved, another matching of the atoms could give far fewer broken and new bonds. New bonds among the surface's own atoms: 4 Cu–Cu. Its own record lists a doubt.", "r²SCAN+rVV10": -2.83, "RPBE": -2.19, "rev-vdW-DF2": -2.46}, {"member": "bare Ir(111), at 23.6 per nm²", "note": "Back bonds broken in the cell: 17. Added atoms that lie beneath a neighbour: 4. Atoms other than H, N, O, S and halogens that lie over 1.2 Å from the starting places that they best match: 2 Ir (up to 5.3 Å; 2 lifted by over 1.5 Å, and at most 4.1).", "r²SCAN+rVV10": -2.31, "RPBE": -1.83, "rev-vdW-DF2": -2.09}, {"member": "bare Pd(111), at 22.9 per nm²", "note": "Back bonds broken in the cell: 41. Added atoms that lie beneath a neighbour: 7. Atoms other than H, N, O, S and halogens that lie over 1.2 Å from the starting places that they best match: 6 Pd (up to 3.9 Å; 4 lifted by over 1.5 Å, and at most 2.8). New bonds among the surface's own atoms: 1 Pd–Pd. Its own record lists a doubt.", "r²SCAN+rVV10": -2.15, "RPBE": -1.57, "rev-vdW-DF2": -1.86}, {"member": "bare Rh(111), at 24.1 per nm²", "note": "Back bonds broken in the cell: 29. Added atoms that lie beneath a neighbour: 7. Atoms other than H, N, O, S and halogens that lie over 1.2 Å from the starting places that they best match: 4 Rh (up to 5.0 Å; 4 lifted by over 1.5 Å, and at most 3.7). Its own record lists a doubt.", "r²SCAN+rVV10": -2.37, "RPBE": -1.86, "rev-vdW-DF2": -2.1}, {"member": "bare Ru(0001), at 23.8 per nm²", "note": "Back bonds broken in the cell: 17. Added atoms that lie beneath a neighbour: 6. Atoms other than H, N, O, S and halogens that lie over 1.2 Å from the starting places that they best match: 2 Ru (up to 5.5 Å; 2 lifted by over 1.5 Å, and at most 3.4).", "r²SCAN+rVV10": -2.72, "RPBE": -2.14, "rev-vdW-DF2": -2.45}], "agreement": {"margin": 0.03, "RPBE against r²SCAN+rVV10": {"on_each_member's_sign": {"agree": 9, "disagree": 0}, "on_each_pair's_order": {"agree": 34, "disagree": 0, "too_close_to_tell": 2}, "mean_difference": 0.602, "mean_absolute_difference_as_percent_of_the_mean_size": 21.7, "mean_absolute_difference_in_changes_between_members_as_percent_of_their_mean_size": 17.0}, "rev-vdW-DF2 against r²SCAN+rVV10": {"on_each_member's_sign": {"agree": 9, "disagree": 0}, "on_each_pair's_order": {"agree": 34, "disagree": 0, "too_close_to_tell": 2}, "mean_difference": 0.329, "mean_absolute_difference_as_percent_of_the_mean_size": 11.9, "mean_absolute_difference_in_changes_between_members_as_percent_of_their_mean_size": 16.7}}}, {"quantity": "the change of the work function, in eV", "methods_and_checks": [{"for": ["bare Ag(111), at 20.8 per nm²", "bare Al(111), at 21.8 per nm²", "bare Au(111), at 20.6 per nm²", "bare Cu(111), at 27.3 per nm²", "bare Ir(111), at 23.6 per nm²", "bare Pd(111), at 22.9 per nm²", "bare Rh(111), at 24.1 per nm²", "bare Ru(0001), at 23.8 per nm²"], "about": "r²SCAN+rVV10, on the lowest structures that a search on learned potentials and DFT's relaxations found. A mean or a change counts from the starting surface. RPBE and rev-vdW-DF2 are single points on the r²SCAN+rVV10 structures and lattice, and of those only rev-vdW-DF2 has dispersion. The cell keeps the untreated lattice, so a modified layer can be strained. Energies have no zero-point, thermal or spin–orbit terms, and none is a barrier. Against measurements, r²SCAN+rVV10 overbound atoms on metals by a mean 12% of their bonds (28% for halogens), where RPBE erred by 5%, and its shifts of levels were off by 38%. Both missed our marks. A rebuilt layer's shift of levels depends on the structure that its search ended in, which all the methods share. In 76 such layers a second search moved it by a mean 22% (0.24 eV) in r²SCAN+rVV10, and by up to 2 eV, with a change of sign. It moved 78 plain overlayers' shifts by a mean 4%, and seven of those by 0.05 to 0.5 eV."}, {"for": ["bare Co(0001), at 28.5 per nm²"], "about": "r²SCAN+rVV10, on the lowest structures that a search on learned potentials and DFT's relaxations found. A mean or a change counts from the starting surface. The cell keeps the untreated lattice, so a modified layer can be strained. Energies have no zero-point, thermal or spin–orbit terms, and none is a barrier. Against measurements, r²SCAN+rVV10 overbound atoms on metals by a mean 12% of their bonds (28% for halogens), where RPBE erred by 5%, and its shifts of levels were off by 38%. Both missed our marks. A rebuilt layer's shift of levels depends on the structure that its search ended in, which all the methods share. In 76 such layers a second search moved it by a mean 22% (0.24 eV) in r²SCAN+rVV10, and by up to 2 eV, with a change of sign. It moved 78 plain overlayers' shifts by a mean 4%, and seven of those by 0.05 to 0.5 eV."}], "members": [{"member": "bare Ag(111), at 20.8 per nm²", "r²SCAN+rVV10": 2.51, "RPBE": 2.42, "rev-vdW-DF2": 2.37}, {"member": "bare Al(111), at 21.8 per nm²", "r²SCAN+rVV10": 0.18, "RPBE": 0.19, "rev-vdW-DF2": 0.25}, {"member": "bare Au(111), at 20.6 per nm²", "r²SCAN+rVV10": 2.28, "RPBE": 2.27, "rev-vdW-DF2": 2.2}, {"member": "bare Co(0001), at 28.5 per nm²", "note": "Its own record lists a doubt.", "r²SCAN+rVV10": 0.95, "RPBE": 0.68, "rev-vdW-DF2": 0.6}, {"member": "bare Cu(111), at 27.3 per nm²", "note": "Its own record lists a doubt.", "r²SCAN+rVV10": 0.73, "RPBE": 1.03, "rev-vdW-DF2": 1.19}, {"member": "bare Ir(111), at 23.6 per nm²", "r²SCAN+rVV10": 2.62, "RPBE": 2.39, "rev-vdW-DF2": 2.32}, {"member": "bare Pd(111), at 22.9 per nm²", "note": "Its own record lists a doubt.", "r²SCAN+rVV10": 1.06, "RPBE": 0.9, "rev-vdW-DF2": 0.83}, {"member": "bare Rh(111), at 24.1 per nm²", "note": "Its own record lists a doubt.", "r²SCAN+rVV10": 3.17, "RPBE": 2.88, "rev-vdW-DF2": 2.75}, {"member": "bare Ru(0001), at 23.8 per nm²", "r²SCAN+rVV10": 2.67, "RPBE": 2.53, "rev-vdW-DF2": 2.44}], "agreement": {"margin": 0.03, "RPBE against r²SCAN+rVV10": {"on_each_member's_sign": {"agree": 9, "disagree": 0}, "on_each_pair's_order": {"agree": 33, "disagree": 2, "too_close_to_tell": 1}, "mean_difference": -0.0978, "mean_absolute_difference_as_percent_of_the_mean_size": 9.3, "mean_absolute_difference_in_changes_between_members_as_percent_of_their_mean_size": 16.4}, "rev-vdW-DF2 against r²SCAN+rVV10": {"on_each_member's_sign": {"agree": 9, "disagree": 0}, "on_each_pair's_order": {"agree": 33, "disagree": 3}, "mean_difference": -0.136, "mean_absolute_difference_as_percent_of_the_mean_size": 14.1, "mean_absolute_difference_in_changes_between_members_as_percent_of_their_mean_size": 23.5}}}]}